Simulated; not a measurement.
{"material": "amorphous Si₀.₇Ta₀.₃O₂.₁₅ on Ge", "family": "amorphous insulators on silicon, germanium and other cubic channels", "design": {"channel": "Ge", "host": "Si", "guest": "Ta", "share": 0.3, "nitrogen": 0}, "what": "one cell of amorphous Si₀.₇Ta₀.₃O₂.₁₅", "formula": "Ta10O73Si24", "method": "Quenched from the melt with the learned potential PET-MAD, which also gave the vibrations, and relaxed with its cell in r²SCAN (our DFT code). The gap with vibrations is from one snapshot, so its difference from the gap at rest is noisy. A gap is at Γ. It passes over one filled level for every 20 anions, and up to as many empty ones that are spread over fewer than ten atoms. The optical permittivity is from r²SCAN in VASP.", "check_against_measurements": {"summary": "This method failed its check, against internal photoemission from one group on 12 channels and photoemission from seven groups on silicon. Between channels, a change in the insulator's conduction edge over the channel's valence edge was 0.68 eV off (root mean square), where 0.5 was allowed and predicting no change gives 0.70. A change of insulator was 0.69 eV off for electrons, against 0.64, and 0.87 for holes, against 0.92. Without silica, both were about twice as far off as predicting no change. Against internal photoemission, the conduction edges of insulators other than silica lay 0.5 eV too low on silicon, on average, and 0.5 eV too high on germanium. Barriers for holes were 0.7 eV too high on average, and Al₂O₃'s and HfO₂'s on silicon 0.9 to 2.3 eV too high. Nine of the alloy channels weren't compared, SiGe among them. The channel's gap, which the barrier for electrons subtracts, is unchecked, as are the density, the permittivity and the bonds.", "properties": {}}, "caveats": ["By our own rule, a cell is partly crystallised if its cations' strongest Bragg peak is over half a perfect crystal's. Glassy ones have 0.15 to 0.4 of it, and some lie between.", "The hybrid's gaps of these glasses can miss those of real films by about 2 eV either way. Silica's is 9.9 eV against a measured 8.9 (Afanas'ev and Stesmans, 2000)."], "quench_ps": 13.8, "partly_crystallised": false, "density_g_cm3": 3.613, "optical_permittivity_zz": 2.554, "gap_ev": {"r2scan": 4.831, "hse06": 6.006, "dielectric_dependent_pbe0": 8.202, "dielectric_dependent_pbe0_with_vibrations": 7.961}, "cations": {"Si": {"anions_around": 4.042, "median_bond_angstrom": 1.622}, "Ta": {"anions_around": 5.4, "median_bond_angstrom": 1.939}}, "largest_force_left_ev_angstrom": 0.019, "structure_from_learned_potential": {"lattice_angstrom": [[11.932, 0.0, 0.0], [0.0, 11.932, 0.0], [0.0, 0.0, 11.932]], "sites_fractional": [["O", 0.1082, 0.8715, 0.801], ["O", 0.8859, 0.7014, 0.2915], ["O", 0.7865, 0.6581, 0.0746], ["O", 0.0853, 0.5152, 0.7448], ["O", 0.1382, 0.8556, 0.2241], ["O", 0.4506, 0.6638, 0.9528], ["O", 0.3185, 0.0856, 0.0226], ["O", 0.932, 0.569, 0.8938], ["Si", 0.5511, 0.6784, 0.5657], ["O", 0.3724, 0.1312, 0.4697], ["Si", 0.5363, 0.3264, 0.9949], ["O", 0.9845, 0.059, 0.8177], ["O", 0.8679, 0.6853, 0.5469], ["Ta", 0.7857, 0.5654, 0.939], ["Ta", 0.4751, 0.1677, 0.5828], ["O", 0.6848, 0.9164, 0.459], ["Si", 0.4219, 0.0081, 0.0704], ["O", 0.3015, 0.7991, 0.8636], ["O", 0.9057, 0.8667, 0.8883], ["O", 0.3784, 0.289, 0.6846], ["Si", 0.7558, 0.2063, 0.5659], ["Si", 0.2674, 0.8239, 0.1872], ["Si", 0.7837, 0.5822, 0.5276], ["O", 0.5287, 0.2525, 0.2996], ["O", 0.1615, 0.4615, 0.1714], ["O", 0.1094, 0.4529, 0.956], ["Si", 0.3731, 0.7725, 0.9746], ["O", 0.621, 0.2103, 0.5345], ["O", 0.3166, 0.4985, 0.0103], ["O", 0.2009, 0.6961, 0.6919], ["Si", 0.183, 0.8481, 0.3564], ["O", 0.0987, 0.1474, 0.9871], ["O", 0.8254, 0.2694, 0.4624], ["O", 0.4777, 0.9561, 0.3712], ["Ta", 0.9824, 0.6924, 0.4296], ["O", 0.2693, 0.2006, 0.8516], ["Si", 0.8826, 0.8811, 0.0222], ["O", 0.7838, 0.3012, 0.2116], ["O", 0.5245, 0.0155, 0.5708], ["Si", 0.7772, 0.3198, 0.0769], ["O", 0.4814, 0.2719, 0.8848], ["O", 0.478, 0.0784, 0.1827], ["O", 0.4465, 0.3518, 0.5113], ["Ta", 0.8279, 0.377, 0.3482], ["Si", 0.066, 0.5502, 0.8732], ["Si", 0.7054, 0.4104, 0.7097], ["Si", 0.2307, 0.1803, 0.9807], ["O", 0.4442, 0.8822, 0.0122], ["O", 0.9385, 0.9117, 0.6657], ["O", 0.6206, 0.8806, 0.8302], ["Ta", 0.5235, 0.3915, 0.3757], ["O", 0.7873, 0.4495, 0.0508], ["Si", 0.423, 0.5317, 0.9331], ["Ta", 0.6624, 0.984, 0.9395], ["O", 0.4604, 0.5784, 0.5574], ["O", 0.9443, 0.7933, 0.0993], ["O", 0.661, 0.6333, 0.4991], ["O", 0.9723, 0.4055, 0.2821], ["O", 0.6773, 0.4296, 0.366], ["O", 0.4447, 0.4814, 0.294], ["O", 0.0669, 0.601, 0.5418], ["O", 0.3978, 0.5048, 0.8018], ["Si", 0.0497, 0.509, 0.2325], ["Si", 0.1833, 0.7591, 0.8101], ["O", 0.3234, 0.1863, 0.2582], ["O", 0.5324, 0.4614, 0.9774], ["O", 0.5703, 0.6972, 0.6999], ["O", 0.2243, 0.9761, 0.3872], ["O", 0.8034, 0.0803, 0.5737], ["O", 0.8548, 0.5187, 0.4277], ["Si", 0.6673, 0.7704, 0.7603], ["Ta", 0.9447, 0.1208, 0.9578], ["O", 0.2364, 0.2967, 0.0482], ["O", 0.5366, 0.0576, 0.9932], ["O", 0.2977, 0.7799, 0.3147], ["O", 0.7247, 0.6863, 0.8505], ["O", 0.7385, 0.8268, 0.6619], ["O", 0.3348, 0.9454, 0.1782], ["O", 0.9093, 0.8605, 0.444], ["Ta", 0.3544, 0.045, 0.3336], ["O", 0.4534, 0.113, 0.7368], ["O", 0.2606, 0.4954, 0.6162], ["Si", 0.3928, 0.2171, 0.8002], ["O", 0.126, 0.6699, 0.8968], ["Ta", 0.4128, 0.4549, 0.6473], ["O", 0.7457, 0.8959, 0.0407], ["O", 0.1066, 0.7946, 0.4484], ["O", 0.6586, 0.2776, 0.0241], ["O", 0.5727, 0.4166, 0.6853], ["O", 0.9781, 0.5748, 0.1364], ["Si", 0.9843, 0.924, 0.7888], ["Si", 0.5527, 0.9181, 0.4797], ["Ta", 0.8201, 0.9157, 0.5527], ["Si", 0.152, 0.5766, 0.641], ["O", 0.0735, 0.5976, 0.3301], ["Si", 0.4455, 0.2116, 0.2017], ["O", 0.732, 0.4488, 0.8373], ["O", 0.776, 0.0811, 0.9058], ["O", 0.773, 0.4979, 0.6311], ["O", 0.5072, 0.7948, 0.5138], ["O", 0.8799, 0.2532, 0.0146], ["O", 0.2888, 0.7476, 0.0801], ["Si", 0.2067, 0.4288, 0.0484], ["O", 0.4542, 0.293, 0.0975], ["Si", 0.894, 0.6801, 0.1582], ["O", 0.7591, 0.2856, 0.6783], ["O", 0.9318, 0.005, 0.0591]]}, "structure_after_r2scan": {"lattice_angstrom": [[11.858, 0.388, -0.023], [0.388, 11.757, -0.094], [-0.023, -0.094, 12.052]], "sites_fractional": [["O", 0.1079, 0.8791, 0.8089], ["O", 0.8855, 0.7062, 0.2904], ["O", 0.7846, 0.6658, 0.0754], ["O", 0.0805, 0.5197, 0.7446], ["O", 0.1369, 0.8634, 0.2353], ["O", 0.4501, 0.6567, 0.9631], ["O", 0.3071, 0.0751, 0.0201], ["O", 0.9281, 0.5765, 0.8981], ["Si", 0.5426, 0.6835, 0.5687], ["O", 0.3761, 0.1362, 0.4724], ["Si", 0.533, 0.3164, 0.0032], ["O", 0.9624, 0.0571, 0.8026], ["O", 0.8539, 0.7023, 0.5302], ["Ta", 0.7806, 0.5693, 0.9408], ["Ta", 0.4838, 0.1714, 0.5802], ["O", 0.6919, 0.8936, 0.4513], ["Si", 0.4155, 0.0048, 0.076], ["O", 0.3028, 0.7928, 0.8634], ["O", 0.9033, 0.8618, 0.8853], ["O", 0.3926, 0.2938, 0.6906], ["Si", 0.7645, 0.202, 0.5614], ["Si", 0.2649, 0.8276, 0.1893], ["Si", 0.7837, 0.5879, 0.527], ["O", 0.524, 0.2535, 0.3012], ["O", 0.1655, 0.455, 0.1695], ["O", 0.1072, 0.4554, 0.9536], ["Si", 0.3704, 0.7718, 0.9779], ["O", 0.6285, 0.2156, 0.5315], ["O", 0.3131, 0.4929, 0.0075], ["O", 0.1935, 0.6975, 0.6934], ["Si", 0.1915, 0.8466, 0.3625], ["O", 0.0946, 0.1467, 0.959], ["O", 0.8364, 0.2576, 0.4591], ["O", 0.4846, 0.9587, 0.3655], ["Ta", 0.9882, 0.698, 0.4258], ["O", 0.2785, 0.193, 0.8433], ["Si", 0.8872, 0.8818, 0.019], ["O", 0.7961, 0.3036, 0.2108], ["O", 0.5425, 0.0184, 0.5613], ["Si", 0.7741, 0.3232, 0.0794], ["O", 0.4869, 0.2589, 0.8913], ["O", 0.4674, 0.0782, 0.1877], ["O", 0.4484, 0.3552, 0.5147], ["Ta", 0.8371, 0.3715, 0.3508], ["Si", 0.0626, 0.5556, 0.8728], ["Si", 0.7175, 0.4177, 0.7057], ["Si", 0.2265, 0.1745, 0.966], ["O", 0.4427, 0.877, 0.0169], ["O", 0.9409, 0.8857, 0.6642], ["O", 0.6132, 0.8898, 0.8345], ["Ta", 0.5269, 0.3932, 0.3807], ["O", 0.7667, 0.4551, 0.0521], ["Si", 0.4203, 0.5269, 0.9358], ["Ta", 0.6598, 0.9907, 0.9428], ["O", 0.4496, 0.5893, 0.5637], ["O", 0.948, 0.7897, 0.0975], ["O", 0.6527, 0.6277, 0.5033], ["O", 0.9828, 0.399, 0.288], ["O", 0.6812, 0.4219, 0.3675], ["O", 0.446, 0.4892, 0.3029], ["O", 0.0579, 0.6032, 0.545], ["O", 0.3982, 0.5072, 0.8039], ["Si", 0.052, 0.5016, 0.2346], ["Si", 0.1825, 0.7598, 0.8132], ["O", 0.3152, 0.1964, 0.2666], ["O", 0.5303, 0.4512, 0.9797], ["O", 0.5621, 0.7094, 0.7001], ["O", 0.2325, 0.974, 0.3973], ["O", 0.8043, 0.068, 0.5714], ["O", 0.8546, 0.5154, 0.4303], ["Si", 0.6596, 0.7778, 0.7611], ["Ta", 0.9381, 0.1222, 0.9453], ["O", 0.2315, 0.2897, 0.0378], ["O", 0.5283, 0.0566, 0.0036], ["O", 0.3052, 0.775, 0.3099], ["O", 0.7141, 0.6889, 0.8519], ["O", 0.733, 0.8309, 0.6674], ["O", 0.3309, 0.9473, 0.1831], ["O", 0.9256, 0.8654, 0.4392], ["Ta", 0.3527, 0.0495, 0.3373], ["O", 0.4687, 0.1087, 0.7304], ["O", 0.259, 0.4941, 0.6174], ["Si", 0.4032, 0.2119, 0.7992], ["O", 0.1239, 0.6729, 0.8967], ["Ta", 0.4165, 0.4606, 0.6495], ["O", 0.7499, 0.9032, 0.0417], ["O", 0.1214, 0.7841, 0.4497], ["O", 0.6569, 0.2685, 0.0413], ["O", 0.5832, 0.4294, 0.6798], ["O", 0.9732, 0.566, 0.1406], ["Si", 0.9773, 0.9184, 0.7859], ["Si", 0.5591, 0.9145, 0.4724], ["Ta", 0.8228, 0.8994, 0.5503], ["Si", 0.1468, 0.5783, 0.643], ["O", 0.0783, 0.5943, 0.3289], ["Si", 0.4359, 0.2158, 0.2075], ["O", 0.7426, 0.4485, 0.8347], ["O", 0.7678, 0.0888, 0.908], ["O", 0.7851, 0.51, 0.6359], ["O", 0.5011, 0.801, 0.5106], ["O", 0.8777, 0.2601, 0.0086], ["O", 0.2794, 0.7555, 0.0771], ["Si", 0.2052, 0.4254, 0.0442], ["O", 0.4449, 0.2921, 0.101], ["Si", 0.8923, 0.6821, 0.1583], ["O", 0.7722, 0.2882, 0.6695], ["O", 0.9394, 0.0059, 0.047]]}, "run_times": ["r²SCAN and HSE06 on the channel's crystal in our DFT code (8 atoms): 44 s on 16 vCPUs (Intel Xeon).", "melt, quench and vibrations of the glass with PET-MAD, 6 runs (107 atoms): 2,480 to 3,565 s each on 4 vCPUs (AMD EPYC).", "r²SCAN relaxation of the glass in our DFT code, 6 runs (107 atoms): 156 to 542 s each on 16 vCPUs (Intel Xeon).", "levels of the glass in our DFT code, once with HSE06 and twice with dielectric-dependent PBE0, 6 runs (107 atoms): 221 to 719 s each on 16 vCPUs (AMD EPYC, Intel Xeon).", "melt and quench of the insulator on the channel with PET-MAD, 10 runs (230 atoms): 543 to 1,361 s each on 16 vCPUs (AMD EPYC, Intel Xeon).", "r²SCAN relaxation of the stack in our DFT code, 10 runs (230 atoms): 227 to 600 s each on 16 vCPUs (AMD EPYC, Intel Xeon)."]}